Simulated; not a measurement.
{"formula": "CaPd6Au6", "space_group": "Immm", "property": "plasma frequency and Fermi velocity", "method": {"name": "r²SCAN", "program": "The DFT code and BoltzTraP2 26.3.1", "known_error": "In our tests on 28 metals, its plasma frequencies missed the measured ones by 13% in the median and were mostly too high, most of all in the magnets Fe and FeSn, at 1.7 and 2.6 times the measured."}, "notes": ["BoltzTraP2 interpolated the bands from 2699 irreducible k-points. The sums over the Fermi surface are at 300 K, without spin–orbit coupling. The plasma frequency is Drude's, unscreened. All electrons are taken to have one mean free path λ, which isn't calculated. Correlations that make electrons heavier are left out."], "values": {"plasma_frequency_eV": 4.61, "rms_fermi_velocity_1e5_m_per_s": 5.64, "resistivity_times_mean_free_path_1e-16_ohm_m2": 14.4, "lowest_plasma_frequency_eV": 4.48, "highest_plasma_frequency_eV": 4.7, "resistivity_times_mean_free_path_along_best_axis_1e-16_ohm_m2": 13.1, "resistivity_times_mean_free_path_along_worst_axis_1e-16_ohm_m2": 15.9}, "structure": {"cell": {"a": 5.383, "b": 9.192, "c": 9.253}, "sites": [["Ca", "2a", 0, 0, 0], ["Pd", "4h", 0, 0.2669, 0.5], ["Pd", "8k", 0.25, 0.25, 0.25], ["Au", "4g", 0, 0.3369, 0], ["Au", "4i", 0, 0, 0.3458], ["Au", "4j", 0.5, 0, 0.197]], "relaxed_in": "r²SCAN", "starting_structure": "a calculated one from the Alexandria database"}, "ground_state": {"method": "r²SCAN", "program": "dft", "energy_above_hull_meV_per_atom": 41, "magnetic_order": "none"}, "notes_on_the_results": {"notes": ["The plasma frequency is 4.70 eV along a, 4.62 along b and 4.48 along c, with a root mean square of 4.61. On their own k-mesh, these sums have 0.45 states per eV and atom at the Fermi level.", "The resistivity times λ is 13.1 × 10⁻¹⁶ Ω m² along a, 14.4 along c and 15.9 along b, with a harmonic mean of 14.4."]}, "run_times": {"this_property": ["r²SCAN single point with band energies, 13 runs (13 atoms, 180 k-points): from 12 s (bands at 59 k-points) to 66 s (bands at 674 k-points) on 16 vCPUs, summing to 8.6 min.", "BoltzTraP2, band interpolation and Boltzmann transport, 5 runs (13 atoms): from 6 s (9 bands, 59 irreducible k-points) to 41 s (10 bands, 2,699 irreducible k-points) on 4 vCPUs (Intel Xeon), summing to 76 s.", "Together these used 2.4 vCPU-hours."]}}